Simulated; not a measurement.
{"formula": "KInP2S7", "space_group": "C2", "property": "dielectric response", "method": {"name": "r²SCAN perturbation theory, at 0 K", "program": "dft", "known_error": "In our tests against measurements, in r²SCAN, electronic permittivities of main-group and closed-shell compounds were typically 4% too high (65 crystals)."}, "notes": ["The indices and the reflectance, at normal incidence, hold well below the gap and above the vibrations, and the polarisability is by Clausius and Mossotti's relation. A single permittivity is a mean over directions, and the single index and the reflectance follow from the mean electronic permittivity. The principal indices are listed lowest first, and the birefringence is their spread.", "Tensors have x along a and y in the plane of a and b, and a Born tensor is that of the atom at its site's listed position, with a row for each direction of the field. An element's sites are numbered in the structure's order.", "The listed frequencies are harmonic, at Γ and transverse, with each degenerate set given once. Stability away from Γ wasn't calculated.", "The remaining notes are on the crystal's structure and ground state.", "The gap in r²SCAN is typically 20 to 30% too narrow, by our tests."], "caution": "Some of these results are doubtful; see the notes after them.", "values": {"static_permittivity": null, "electronic_permittivity": 4.51, "ionic_permittivity": null, "refractive_index": 2.12, "principal_refractive_indices": [1.947, 2.171, 2.243], "birefringence": 0.296, "reflectance_below_the_gap": 0.129, "electronic_polarisability_Å3_per_formula_unit": 36.3, "static_permittivity_tensor": null, "electronic_permittivity_tensor": [[5.03, 0, 0.06], [0, 4.71, 0], [0.06, 0, 3.79]], "born_charges_e": [{"site": "K", "mean": 1.37, "tensor": [[1.34, 0, -0.05], [0, 1.22, 0], [-0.04, 0, 1.54]]}, {"site": "In", "mean": 3.33, "tensor": [[4.33, 0, -0.06], [0, 3.95, 0], [-0.24, 0, 1.71]]}, {"site": "P", "mean": 2.72, "tensor": [[3.6, 0, -0.47], [-0.97, 2.89, 0.6], [-0.17, 0.04, 1.67]]}, {"site": "S1", "mean": -1.3, "tensor": [[-2.3, 0, -0.26], [0, -1.06, 0], [-0.18, 0, -0.55]]}, {"site": "S2", "mean": -1.46, "tensor": [[-1.24, 0.51, 0.01], [0.68, -2.38, -0.42], [-0.03, -0.23, -0.77]]}, {"site": "S3", "mean": -1.53, "tensor": [[-2.06, -0.7, -0.21], [-0.86, -1.42, -0.2], [-0.08, -0.37, -1.13]]}, {"site": "S4", "mean": -1.42, "tensor": [[-1.97, -0.19, 0.87], [-0.44, -1.15, -0.06], [0.51, -0.13, -1.13]]}], "infrared_active_frequencies_cm-1": [18, 32, 68, 73, 88, 96, 100, 109, 118, 124, 141, 152, 187, 190, 197, 209, 226, 242, 274, 305, 308, 311, 396, 397, 452, 522, 564, 567, 592, 610], "permittivity_that_each_adds": null, "other_optical_frequencies_cm-1": [], "highest_polar_longitudinal_frequency_cm-1": 631}, "structure": {"cell": {"a": 8.796, "b": 10.097, "c": 6.415, "beta": 98.08}, "sites": [["K", "2a", 0, 0, 0], ["In", "2b", 0, 0.5846, 0.5], ["P", "4c", 0.2003, 0.2471, 0.586], ["S", "2b", 0, 0.1257, 0.5], ["S", "4c", 0.1493, 0.4095, 0.748], ["S", "4c", 0.1726, 0.6248, 0.2072], ["S", "4c", 0.197, 0.772, 0.6721]], "relaxed_in": "r²SCAN", "starting_structure": "a measured one from the Crystallography Open Database"}, "ground_state": {"method": "r²SCAN", "program": "dft", "energy_above_hull_meV_per_atom": 0, "magnetic_order": "none"}, "notes_on_the_results": {"notes": ["The static permittivity is too unsure to count as a result. A polar vibration, at 18 cm⁻¹, is too near zero to tell whether the crystal would distort, since for such a vibration a real frequency under 22 cm⁻¹ can't be told from an imaginary one. As calculated, the static permittivity would be 14.2 along b, and from 11.4 to 14.1 in the plane of a and c, with a mean of 13.2. The polar vibrations' mean frequency, weighted by what each adds and taken over inverse squares, is only roughly 28 cm⁻¹.", "The lowest optical vibration's kinetic energy is 67% S and 30% K, and the highest one's 61% P and 38% S."]}, "run_times": {"this_property": ["r²SCAN DFPT Γ-point phonons, permittivity and Born charges with their ground state (11 atoms, 54 k-points, further k-points of its own for the field's response): 33 s on 16 vCPUs (AMD EPYC).", "r²SCAN DFPT Γ-point phonons with their ground state (11 atoms, 240 k-points): 73 s on 16 vCPUs (AMD EPYC).", "Together these used 28 vCPU-minutes."]}}